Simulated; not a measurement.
{"formula": "TiSnS4", "space_group": "C2/m", "property": "one free layer's structure and bands, and the energy to peel it off the crystal", "method": {"name": "r²SCAN+rVV10, with HSE06 for the gap that is marked so", "program": "dft", "known_error": "In our tests its exfoliation energies lay within the wide scatter of measurements for three crystals and 35% under the one measurement for a fourth, the gaps of 11 monolayers were on average a fifth narrower than tunnelling spectra give on a substrate (which itself narrows them), and the ionisation energies of three dichalcogenides were within 0.15 eV of the usual values on a substrate, so that with the narrow gaps their affinities came out 0.4 to 0.6 eV too large, while wide-gap BN's ionisation energy was 1.5 eV too small. Those tests were all without HSE06."}, "notes": ["The layer's other figures leave out spin–orbit coupling.", "The shortest contact between the crystal's layers is S–S.", "The layer was relaxed with about 14 Å of vacuum between its images, keeping its symmetry, and wasn't tested for distortions or unstable vibrations. Its cell is converged to about 0.3% by its stress, with any steps made between relaxations in fixed cells.", "The space group and the ground state are the bulk crystal's, as are the sizes of the errors in the later notes, though their warnings about the method hold for the layer too."], "caution": "Some of these results are doubtful; see the notes after them.", "structure": {"free_layer": {"layer_group_in_its_standard_setting": "p2/m11", "cell": {"a": 3.535, "b": 6.238, "gamma": 90.0}, "columns": ["element", "x", "y", "height_Å"], "atoms": [["Ti", 0.0, 0.0, 0.0], ["Sn", 0.5, 0.5, 0.0], ["S", 0.0, 0.6747, -1.44], ["S", 0.5, 0.1504, -1.402], ["S", 0.5, 0.8496, 1.402], ["S", 0.0, 0.3253, 1.44]], "relaxed_in": "r²SCAN+rVV10"}, "bulk_crystal": {"cell": {"a": 13.171, "b": 3.535, "c": 6.238, "beta": 117.33}, "sites": [["Ti", "2a", 0, 0, 0], ["Sn", "2d", 0, 0.5, 0.5], ["S", "4i", 0.1229, 0, 0.4443], ["S", "4i", 0.3801, 0, 0.0343]], "relaxed_in": "r²SCAN+rVV10", "starting_structure": "a calculated one from the Alexandria database"}}, "values": {"exfoliation_energy_meV_per_Å2": 17.5, "exfoliation_energy_meV_per_atom": 64, "exfoliation_energy_from_a_better_stacking_meV_per_Å2": 17.8, "layer_band_gap_eV": 0.37, "layer_gap_is_direct": false, "layer_least_direct_gap_eV": 0.99, "layer_valence_top_at": "Γ", "layer_conduction_bottom_at": "S", "layer_band_gap_hse06_eV": 0.88, "layer_band_gap_with_spin_orbit_eV": 0.36, "layer_ionisation_energy_eV": 6.73, "layer_electron_affinity_eV": 6.36, "layer_magnetic_order": "none", "layer_thickness_between_outermost_nuclei_Å": 2.88, "layer_strain_when_freed_percent": 0.0, "layer_spacing_in_the_crystal_Å": 5.85, "shortest_contact_between_layers_Å": 3.56}, "ground_state": {"method": "r²SCAN+rVV10", "program": "dft", "energy_above_hull_meV_per_atom": 74, "magnetic_order": "none"}, "notes_on_the_results": {"notes": ["By an estimate from runs of rigid layers, the crystal would gain 0.3 meV/Å² by sliding its layers to another stacking.", "Where the edges lie is less sure than the gap, since other valleys may come close.", "In HSE06, by the DFT code, at the same positions and without spin–orbit coupling, the layer's gap is 0.88 eV, indirect by 0.72 eV. The crystal's gap in HSE06 is 0.56 eV.", "In the DFT code's r²SCAN+rVV10, the layer's gap is 0.36 eV with spin–orbit coupling and 0.37 eV without.", "The remaining notes are on the crystal's structure and ground state.", "The ground state's bands, in r²SCAN+rVV10, touch or overlap only slightly, and that functional can close a real gap."]}, "run_times": {"this_property": ["r²SCAN+rVV10 single point, 8 runs (6 atoms, 1,728 k-points): 17 to 24 s each on 16 vCPUs (AMD EPYC), summing to 2.6 min.", "r²SCAN+rVV10 single point, 3 runs (6 atoms): from 10 s (45 k-points, cell with vacuum) to 24 s (144 k-points, cell with vacuum) on 4 vCPUs (AMD EPYC), summing to 44 s.", "r²SCAN+rVV10 relaxation in a fixed cell, 3 runs (6 atoms, 144 k-points, cell with vacuum, 4 steps): 9 to 11 s each on 16 vCPUs (AMD EPYC), summing to 30 s.", "r²SCAN+rVV10 single point with band energies, 2 runs (6 atoms, 45 k-points, bands at 127 k-points, cell with vacuum): 7 to 8 s each on 16 vCPUs (AMD EPYC).", "r²SCAN+rVV10 single point with band energies, 2 runs (6 atoms, 45 k-points, bands at 40 k-points, cell with vacuum): 17 to 18 s each on 4 vCPUs (AMD EPYC).", "HSE06 single point with band energies (6 atoms, 70 k-points, bands at 5 k-points): 20 s on 32 vCPUs (AMD EPYC).", "HSE06 single point with band energies (6 atoms, 135 k-points, bands at 3 k-points): 13 s on 16 vCPUs (AMD EPYC).", "HSE06 single point (6 atoms, 70 k-points): 19 s on 32 vCPUs (AMD EPYC).", "HSE06 single point (6 atoms, 135 k-points): 11 s on 16 vCPUs (AMD EPYC).", "r²SCAN+rVV10+SOC single point with band energies (6 atoms, 30 k-points, bands at 13 k-points): 9 s on 16 vCPUs (AMD EPYC).", "Together these used 89 vCPU-minutes."]}}